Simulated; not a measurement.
{"title": "SnH₄(g) → SnH₃* + H*, at two neighbouring atoms of a step's edge (bare Si and bare Si) on otherwise H-covered Si(001)-2×1 with unrebonded SB steps", "sort": "dissociative adsorption", "process": "epitaxy on Si from the vapour, or its doping, pretreatment or contamination", "equation": "SnH₄(g) → SnH₃* + H*", "surface": "H-covered Si(001)-2×1 with unrebonded SB steps: a strip of the top layer, three dimers long, that repeats every eight surface spacings. The steps cross its dimer rows, and each atom of their edges keeps a dangling bond. Each dangling bond bears H, except at the reacting site. The site is two neighbouring atoms of a step's edge (Si and Si), which are bare. What it costs to uncover a site isn't counted. In the equation, * marks a group on the surface.", "molecules": ["stannane"], "series": [{"series": "dissociative adsorption, as the face changes (reaction: SnH₄(g) → SnH₃* + H*; crystal: Si; cover of the other sites: H)", "what_changes": "the face", "here": "(001)-2×1 with unrebonded SB steps, at two neighbouring atoms of a step's edge (bare Si and bare Si)"}, {"series": "dissociative adsorption, as the reaction changes (crystal: Si; face: (001)-2×1 with unrebonded SB steps; cover of the other sites: H; at two neighbouring atoms of a step's edge (bare Si and bare Si))", "what_changes": "the reaction", "here": "SnH₄(g) → SnH₃* + H*"}], "method": {"slab": "The slab has 7 atomic layers, and was built at the bulk's r²SCAN+rVV10 lattice constants. Its lowest two layers are held, as is the underside's ending of H. The top's reconstruction and cover were chosen, and weren't tested against others. For this record DFT relaxed all but the 128 held atoms of the slab's 302 (Si₂₀₄H₉₈), in a periodic cell of 15.37 by 30.75 Å at 90° (4.73 nm²) that is 25 Å high.", "dft": "Plane-wave PAW DFT in our DFT code, with a cutoff of 510 eV (around which the plane waves fade out), the single k-point (0.25, 0.25), Gaussian smearing of 0.02 eV and a dipole correction. Each gas is one molecule in a box, at the same cutoff. Structures were converged on r²SCAN+rVV10's own forces, to 0.03 eV/Å unless a doubt says otherwise, by our optimiser, in which a learned potential only chooses the next point. Each energy is then a single point with a search for lower electronic states, magnetic ones included. The values in HSE06-D3(BJ), rev-vdW-DF2 and RPBE are such single points on r²SCAN+rVV10's structures, and not those methods' own minima or saddles. RPBE has no dispersion term, so can put a state that dispersion binds, as it does a large adsorbed molecule, far too high.", "search": "Paths were searched with the potential PET-MAD (PET-MAD-S 1.6, learned from r²SCAN without spin), with D3(BJ) added. From 2 choices of reacting atoms it relaxed 80 poses with the bonds half made, tried to climb from 2 of them to saddles, and drove the bonds from 10 other starts, and found 7 paths, repeats included. DFT puts this surface lowest with parallel spins on its two bare atoms, but the potential knows no spin and searched on the closed shell's structure, so a radical's route could have been missed. One of the lowest paths was then tried in DFT. Each saddle has a negative curvature in DFT, and was followed down on both sides. A lower path, or another reaction altogether, may exist. Any barrier between the gas and the path's start wasn't searched for in DFT.", "zero_point_terms": "They are harmonic, from the vibrations of 14 atoms at and around the reacting bonds, with all the others held. Each is for r²SCAN+rVV10's own states, and needn't suit a method whose value is between others."}, "known_errors": ["This sort of step missed our check against measurements. Against 3 measured activation energies of hydrides' and HCl's sticking on Si(001) and Ge(001), with zero-point terms added and the lowest of our mechanisms for each, r²SCAN+rVV10 was off by 0.33 eV on average (98% of their mean size), and too low in each. On the same structures the error was 0.26 eV (77%) in HSE06-D3(BJ), 0.21 eV (62%) in rev-vdW-DF2, 0.19 eV (57%) in RPBE. An apparent activation energy of sticking is only a rough measure of the saddle's energy from the gas.", "In 94 random steps of this kind, a second search with two to four times the tries found a path more than 0.1 eV lower, or one with no barrier, in 6, where barriers averaged 1.0 eV. Six slower ones hadn't ended, and neither search can find a mechanism that wasn't among its routes.", "On our structures, mostly of non-metals, VASP's single points repeated 133 of r²SCAN+rVV10's barriers to 0.008 eV on average (1% of their mean size), and 159 reaction energies to 0.012 eV (1%). A finer k-mesh moved such values by under 0.01 eV on average (under 1%), and by 0.17 eV at most.", "Energies are electronic ones, extrapolated to no smearing, with no zero-point, thermal or entropy terms and no spin–orbit coupling. They hold for this slab and coverage, and the slab's size wasn't varied for this case."], "doubts": ["Some of these results are doubtful; see the notes after them."], "reacting_bonds": {"site_and_mechanism": "SnH₃ goes to a surface Si atom and H to the other", "bonds_to_form": ["Sn303–Si28", "H304–Si27"], "bonds_to_break": ["Sn303–H304"]}, "outcome": "One saddle was found on the path.", "values": [{"quantity": "barrier", "definition": "The energy of the saddle less that of the path's start.", "eV": {"r²SCAN+rVV10": 0.03, "HSE06-D3(BJ)": 0.01, "rev-vdW-DF2": -0.03, "RPBE": 0.05}, "agreement": "The slab's 3 methods with dispersion lie on both sides of zero, and span 0.06 eV.", "zero_point_term_to_add_eV": {"r²SCAN+rVV10": -0.04}}, {"quantity": "saddle's energy from the gas", "definition": "The energy of the saddle less that of the reactants apart. It's negative where the saddle lies below the gas's level.", "eV": {"r²SCAN+rVV10": -0.22, "HSE06-D3(BJ)": -0.39, "rev-vdW-DF2": -0.27, "RPBE": 0.25}, "agreement": "The slab's 3 methods with dispersion agree on the sign, and span 0.17 eV, or 77% of r²SCAN+rVV10's value. RPBE, without dispersion, has the opposite sign to r²SCAN+rVV10.", "zero_point_term_to_add_eV": {"r²SCAN+rVV10": -0.02}}, {"quantity": "reverse barrier", "definition": "The energy of the saddle less that of the path's end.", "eV": {"r²SCAN+rVV10": 2.39, "HSE06-D3(BJ)": 2.41, "rev-vdW-DF2": 2.31, "RPBE": 2.19}, "agreement": "The slab's 3 methods with dispersion span 0.10 eV, or 4% of r²SCAN+rVV10's value.", "zero_point_term_to_add_eV": {"r²SCAN+rVV10": -0.1}}, {"quantity": "largest rise", "definition": "Each method's own largest rise from one state to a later one, between the reactants and the products, among the states that it calculated. In r²SCAN+rVV10 it's from the path's start to the saddle.", "eV": {"r²SCAN+rVV10": 0.03, "HSE06-D3(BJ)": 0.01, "rev-vdW-DF2": 0.0, "RPBE": 0.25}, "agreement": "The slab's 3 methods with dispersion span 0.03 eV.", "zero_point_term_to_add_eV": {"r²SCAN+rVV10": -0.04}}, {"quantity": "adsorption energy", "definition": "The energy of the path's start less that of the reactants apart. It's negative where the gas binds, before it reacts. Only places near the reacting sites were searched.", "eV": {"r²SCAN+rVV10": -0.25, "HSE06-D3(BJ)": -0.4, "rev-vdW-DF2": -0.24, "RPBE": 0.2}, "agreement": "The slab's 3 methods with dispersion agree on the sign, and span 0.16 eV, or 64% of r²SCAN+rVV10's value. RPBE, without dispersion, has the opposite sign to r²SCAN+rVV10.", "zero_point_term_to_add_eV": {"r²SCAN+rVV10": 0.02}}, {"quantity": "reaction energy", "definition": "The energy of the path's end less that of the reactants apart. It's negative where the step releases energy. The product is the minimum in which this path ends, and may not be the lowest.", "eV": {"r²SCAN+rVV10": -2.61, "HSE06-D3(BJ)": -2.81, "rev-vdW-DF2": -2.58, "RPBE": -1.93}, "agreement": "The slab's 3 methods with dispersion agree on the sign, and span 0.23 eV, or 9% of r²SCAN+rVV10's value. RPBE, without dispersion, has the same sign as r²SCAN+rVV10.", "zero_point_term_to_add_eV": {"r²SCAN+rVV10": 0.08}}], "rate_constants": {"about": "log₁₀ of rates in s⁻¹ over one saddle at one site, by harmonic transition-state theory. Each takes its method's energies, and r²SCAN+rVV10's quantum vibrations of the atoms that the zero-point terms cover, with those under 50 cm⁻¹ raised to that. The spread is that of the methods with dispersion. It isn't the whole error, since tunnelling, other paths, anharmonic motion and the other atoms' entropy are left out. None is given where a barrier is too low for the theory, or from a molecule that the method binds by under 3kT. They haven't been checked against measurements, and aren't rates of growth or etching.", "tables": [{"of": "From the gas over the saddle. It's for a free site and an ideal gas at 1 Torr, and holds while adsorbed molecules mostly desorb again. None is given where they would mostly fill the site.", "rates": [{"celsius": 400, "log10_per_second": {"r²SCAN+rVV10": 4.5, "HSE06-D3(BJ)": null, "rev-vdW-DF2": null, "RPBE": 0.9}}, {"celsius": 600, "log10_per_second": {"r²SCAN+rVV10": 4.2, "HSE06-D3(BJ)": null, "rev-vdW-DF2": null, "RPBE": 1.5}}, {"celsius": 800, "log10_per_second": {"r²SCAN+rVV10": 4.2, "HSE06-D3(BJ)": null, "rev-vdW-DF2": 4.4, "RPBE": 1.9}}, {"celsius": 1000, "log10_per_second": {"r²SCAN+rVV10": 4.1, "HSE06-D3(BJ)": null, "rev-vdW-DF2": 4.3, "RPBE": 2.2}}]}, {"of": "Backwards from the path's end over the saddle.", "rates": [{"celsius": 400, "log10_per_second": {"r²SCAN+rVV10": -3.6, "HSE06-D3(BJ)": -3.8, "rev-vdW-DF2": -3.0, "RPBE": -2.1}, "spread_in_decades": 0.8}, {"celsius": 600, "log10_per_second": {"r²SCAN+rVV10": 0.4, "HSE06-D3(BJ)": 0.3, "rev-vdW-DF2": 0.9, "RPBE": 1.6}, "spread_in_decades": 0.6}, {"celsius": 800, "log10_per_second": {"r²SCAN+rVV10": 3.0, "HSE06-D3(BJ)": 2.9, "rev-vdW-DF2": 3.3, "RPBE": 3.9}, "spread_in_decades": 0.4}, {"celsius": 1000, "log10_per_second": {"r²SCAN+rVV10": 4.7, "HSE06-D3(BJ)": 4.6, "rev-vdW-DF2": 5.0, "RPBE": 5.5}, "spread_in_decades": 0.4}]}]}, "notes": ["In the potential, 7 of the 7 paths that were found reached the product with no saddle."], "states": {"about": "All of these are r²SCAN+rVV10's, unless a key names another method. An atom's number is its place in the cell, and a bonded neighbour is any atom within about 1.3 times the sum of the covalent radii, which at a saddle can be a mere contact. Energies count from the surface before the step, with any arriving gas far away. An imaginary wavenumber is from DFT's curvature along a direction that the optimiser's model gave, so its size is a lower limit. Stiff vibrations are the harmonic ones above 1300 cm⁻¹, of the atoms around the reacting bonds alone. Bader's charges are left out where their basins were doubtful, and on a slab with covalent bonds between like atoms, where their signs can mislead. Löwdin's are on another scale, and are too positive by the electrons that their orbitals miss, as their mean shows. Atoms' moments are Hirshfeld's. A slab's gap and edges are those of the whole thin slab at its k-points, surface states and underside included, so they aren't the material's own. Those points omit Γ, so they can overstate even the slab's gap, and serve only to compare states. Where a molecule has no bound empty level, its LUMO is a state of its box. The dipole is the whole cell's, and is positive where its positive end is on top.", "in_order": [{"state": "the surface before the step", "is": "a minimum", "stiff_vibrations_per_cm": [2158, 2165], "bonded_neighbours_Å": {"Si27": "Si59 2.32, Si3 2.34, Si58 2.35", "Si28": "Si59 2.32, Si4 2.34, Si60 2.35"}, "loewdin_charges_e": {"Si27": 0.01, "Si28": 0.01, "mean of all atoms": 0.04}, "moments_muB": {"cell": -2.0, "Si27": -0.59, "Si28": -0.59}, "gap_eV": {"r²SCAN+rVV10": 1.11, "HSE06-D3(BJ)": 1.45}, "band_edges_from_the_vacuum_eV": {"r²SCAN+rVV10": {"highest_filled": -5.06, "lowest_empty": -3.95}, "HSE06-D3(BJ)": {"highest_filled": -5.25, "lowest_empty": -3.8}}, "dipole_e_Å": 0.43}, {"state": "the arriving gas", "is": "a molecule of SnH₄", "lengths_Å": {"Sn303–H304": 1.7}, "stiff_vibrations_per_cm": [1944, 1950, 1950, 1950], "bonded_neighbours_Å": {"Sn303": "H304 1.70, H306 1.70, H307 1.71, H305 1.71", "H304": "Sn303 1.70"}, "loewdin_charges_e": {"Sn303": 0.6, "H304": -0.1, "mean of all atoms": 0.04}, "homo_lumo_gap_eV": {"r²SCAN+rVV10": 7.91, "HSE06-D3(BJ)": 8.1}}, {"state": "the path's start", "is": "a minimum", "energy_eV": -0.25, "lengths_Å": {"Sn303–Si28": 3.91, "H304–Si27": 3.13, "Sn303–H304": 1.71}, "stiff_vibrations_per_cm": [1915, 1924, 1930, 1936, 2158, 2165], "bonded_neighbours_Å": {"Si27": "Si59 2.33, Si3 2.34, Si58 2.35", "Si28": "Si59 2.32, Si4 2.34, Si60 2.35", "Sn303": "H307 1.71, H306 1.71, H304 1.71, H305 1.71", "H304": "Sn303 1.71"}, "loewdin_charges_e": {"Si27": 0.01, "Si28": 0.01, "Sn303": 0.56, "H304": -0.12, "mean of all atoms": 0.04}, "moments_muB": {"cell": -2.0, "Si27": -0.57, "Si28": -0.55}, "gap_eV": {"r²SCAN+rVV10": 1.07, "HSE06-D3(BJ)": 1.41}, "dipole_e_Å": 0.44}, {"state": "the saddle", "is": "a saddle", "energy_eV": -0.22, "lengths_Å": {"Sn303–Si28": 3.81, "H304–Si27": 2.14, "Sn303–H304": 1.78}, "angles_deg": {"H304–Sn303–Si28": 57, "Sn303–H304–Si27": 154}, "imaginary_wavenumber_per_cm": 54, "stiff_vibrations_per_cm": [1335, 1915, 1928, 1937, 2156, 2162], "bonded_neighbours_Å": {"Si27": "Si59 2.32, Si3 2.35, Si58 2.36", "Si28": "Si59 2.32, Si4 2.34, Si60 2.35", "Sn303": "H307 1.70, H305 1.71, H306 1.71, H304 1.78", "H304": "Sn303 1.78"}, "loewdin_charges_e": {"Si27": 0.02, "Si28": -0.01, "Sn303": 0.56, "H304": -0.11, "mean of all atoms": 0.04}, "moments_muB": {"cell": 0.0, "Si28": -0.51, "Si27": 0.43}, "gap_eV": {"r²SCAN+rVV10": 0.96, "HSE06-D3(BJ)": 1.25}, "dipole_e_Å": 0.47}, {"state": "the path's end", "is": "a minimum", "energy_eV": -2.61, "lengths_Å": {"Sn303–Si28": 2.6, "H304–Si27": 1.5, "Sn303–H304": 3.59}, "stiff_vibrations_per_cm": [1883, 1905, 1920, 2138, 2159, 2165], "bonded_neighbours_Å": {"Si27": "H304 1.50, Si59 2.34, Si3 2.36, Si58 2.37", "Si28": "Si59 2.35, Si4 2.35, Si60 2.38, Sn303 2.60", "Sn303": "H306 1.71, H307 1.71, H305 1.72, Si28 2.60", "H304": "Si27 1.50"}, "loewdin_charges_e": {"Si27": 0.13, "Si28": -0.05, "Sn303": 0.46, "H304": -0.06, "mean of all atoms": 0.04}, "gap_eV": {"r²SCAN+rVV10": 1.97, "HSE06-D3(BJ)": 2.43}, "dipole_e_Å": 0.4}]}, "structures": {"about": "Positions in Å of the reacting groups and the atoms that hold them, with the vacuum along +z. The slab is periodic in its plane, so two bonded atoms may be printed a cell apart. The minima and saddles are r²SCAN+rVV10's.", "the path's start": "Si3 8.41 15.38 15.01; Si4 10.81 15.39 15.01; Si27 7.76 13.53 13.74; Si28 11.46 13.54 13.73; Si58 5.76 13.48 12.50; Si59 9.61 13.38 12.34; Si60 13.46 13.48 12.50; Sn303 10.15 11.56 16.84; H304 9.53 11.44 15.25; H305 9.49 12.96 17.56; H306 9.70 10.17 17.73; H307 11.85 11.70 16.79", "the saddle": "Si3 8.40 15.39 14.99; Si4 10.82 15.39 14.99; Si27 7.77 13.50 13.75; Si28 11.46 13.53 13.73; Si58 5.77 13.47 12.50; Si59 9.61 13.37 12.34; Si60 13.46 13.47 12.50; Sn303 9.67 11.83 16.63; H304 8.85 12.22 15.09; H305 9.51 13.23 17.59; H306 8.76 10.55 17.32; H307 11.31 11.38 16.53", "the path's end": "Si3 8.41 15.42 15.00; Si4 10.82 15.47 14.96; Si27 7.75 13.50 13.78; Si28 11.45 13.51 13.82; Si58 5.77 13.49 12.50; Si59 9.61 13.38 12.37; Si60 13.44 13.46 12.53; Sn303 11.12 11.97 15.88; H304 7.75 12.29 14.67; H305 10.64 13.05 17.14; H306 9.84 10.84 15.70; H307 12.54 11.18 16.40"}, "notes_on_the_results": {"doubts": ["One of the potential's lowest adsorbed complexes reacted as DFT relaxed it, by this step or another, so there may be a way with no barrier, or a deeper well before the saddle.", "The total spin changes between the path's start and the saddle. The crossing between the spin states wasn't calculated, and may lie higher or slow the step.", "The program warned of the electronic state or energy of the saddle (changed order)."]}, "run_times": ["relaxations with the learned potential PET-MAD and D3(BJ) (302 atoms): 51 s on 8 vCPUs (AMD EPYC).", "r²SCAN+rVV10 relaxation in our DFT code, with the learned potential PET-MAD choosing the steps, 2 runs (302 atoms): 612 to 679 s each on 16 vCPUs (AMD EPYC).", "a run of our DFT code that needed more memory, 5 runs (302 atoms): 257 to 816 s each on 16 vCPUs (AMD EPYC, Intel Xeon).", "r²SCAN+rVV10 single point in our DFT code, with a search for lower electronic states, 8 runs (302 to 307 atoms): 273 to 781 s each on 32 vCPUs (AMD EPYC, Intel Xeon).", "r²SCAN+rVV10 single point in our DFT code, with a search for lower electronic states (302 atoms): 1,069 s on 16 vCPUs (AMD EPYC).", "search for the step's paths with the learned potential PET-MAD and D3(BJ) (307 atoms): 5,763 s on 16 vCPUs (AMD EPYC).", "r²SCAN+rVV10 relaxation in our DFT code, with the learned potential PET-MAD choosing the steps, 4 runs (302 to 307 atoms): 663 to 1,602 s each on 32 vCPUs (AMD EPYC, Intel Xeon).", "r²SCAN+rVV10 relaxation of a molecule in our DFT code, with the learned potential PET-MAD choosing the steps (5 atoms): 16 s on 8 vCPUs (AMD EPYC).", "r²SCAN+rVV10 single point of a molecule in our DFT code, with a search for lower electronic states (5 atoms): 17 s on 8 vCPUs (AMD EPYC).", "r²SCAN+rVV10 search for saddles and their ends in our DFT code, with the learned potential PET-MAD choosing the steps (307 atoms): 6,346 s on 32 vCPUs (AMD EPYC).", "rev-vdW-DF2 single point of a molecule in our DFT code, with a search for lower electronic states (5 atoms): 12 s on 8 vCPUs (AMD EPYC).", "RPBE single point of a molecule in our DFT code, with a search for lower electronic states (5 atoms): 8 s on 8 vCPUs (AMD EPYC).", "HSE06-D3(BJ) single point of a molecule in our DFT code, with a search for lower electronic states (5 atoms): 15 s on 8 vCPUs (AMD EPYC).", "rev-vdW-DF2 single point in our DFT code, with a search for lower electronic states (302 atoms): 524 s on 32 vCPUs (AMD EPYC).", "RPBE single point in our DFT code, with a search for lower electronic states (302 atoms): 738 s on 16 vCPUs (AMD EPYC).", "HSE06-D3(BJ) single point in our DFT code, with a search for lower electronic states (302 atoms): 44 s on one H200.", "rev-vdW-DF2 single points on 3 structures in our DFT code, with a search for lower electronic states (307 atoms): 1,407 s on 32 vCPUs (Intel Xeon).", "RPBE single points on 3 structures in our DFT code, with a search for lower electronic states (307 atoms): 883 s on 32 vCPUs (AMD EPYC).", "HSE06-D3(BJ) single points on 3 structures in our DFT code, with a search for lower electronic states (307 atoms): 158 s on one H200.", "r²SCAN+rVV10 force constants by finite differences in our DFT code (307 atoms): 4,406 s on 16 vCPUs (Intel Xeon).", "r²SCAN+rVV10 force constants by finite differences in our DFT code (5 atoms): 55 s on 8 vCPUs (AMD EPYC).", "r²SCAN+rVV10 force constants by finite differences in our DFT code, 3 runs (302 to 307 atoms): 2,759 to 4,093 s each on 32 vCPUs (AMD EPYC)."]}